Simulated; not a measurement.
{"formula": "Ba3Lu2O5Se", "space_group": "P4/mmm", "property": "Bader charges", "method": {"name": "r²SCAN, with Bader's analysis of the density", "program": "our DFT code", "known_error": "In our tests on over 100 crystals, our DFT code's and VASP's mean charges of an element differed by 0.01 e in the median, and by about 0.3 e at most, in perchlorates, where our DFT code's match a calculation with all the electrons."}, "notes": ["Sites are numbered by element in the order of the structure's list, and are given only where an element's atoms differ by 0.05 e or more.", "A Bader charge is not an oxidation state: in a salt it's usually smaller, and in an alloy it also counts how the atoms share the space.", "Our own script averages the atoms' charges, and gives any maximum of the density on a bond between two like atoms of a non-metal or metalloid to those atoms.", "The remaining notes are on the crystal's structure and ground state.", "The gap in r²SCAN is typically 20 to 30% too narrow, by our tests."], "values": {"mean_charges_e": {"Ba": 1.5, "Lu": 2.11, "O": -1.45, "Se": -1.45}, "charges_of_unlike_sites_e": {"Ba1": 1.57, "Ba2": 1.47}, "mean_basin_volumes_Å3": {"Ba": 24.8, "Lu": 12.5, "O": 15.3, "Se": 39.9}}, "structure": {"cell": {"a": 4.326, "c": 11.508}, "sites": [["Ba", "1a", 0, 0, 0], ["Ba", "2g", 0, 0, 0.3451], ["Lu", "2h", 0.5, 0.5, 0.1802], ["O", "1c", 0.5, 0.5, 0], ["O", "4i", 0, 0.5, 0.2031], ["Se", "1d", 0.5, 0.5, 0.5]], "relaxed_in": "r²SCAN", "starting_structure": "a calculated one, made by putting other elements into a structure from the Materials Project or the Crystallography Open Database and relaxing it with the learned potential PET-OMat"}, "ground_state": {"method": "r²SCAN", "program": "our DFT code", "energy_above_hull_meV_per_atom": 0, "magnetic_order": "none"}, "run_times": {"this_property": ["Our DFT code, r²SCAN single point with Bader charges (11 atoms, 196 k-points): 28 s on 4 vCPUs (Intel Xeon)."]}}